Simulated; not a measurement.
{"formula": "Ba2AsI", "space_group": "R-3m", "property": "relaxed structure and formation energy", "method": {"name": "r²SCAN+rVV10", "program": "dft", "known_error": "On compounds with a large volume per atom in our tests, it missed measured formation enthalpies by 0.06 eV per atom and volumes by 1.7% on average. Its competing phases and elements may have used any of our builds. Put on one zero, their energies agreed within 0.13 meV per atom in nine of ten, but about one magnetic run in fifty ended in another state."}, "notes": ["A learned potential took the relaxation's first steps, and DFT finished it. No distortion of lower symmetry was looked for, except any that an order of spins or orbitals brings, so the crystal may be unstable against one.", "The values with spin–orbit coupling rest on a further run, with no atom moved. All the others leave it out.", "The hull is built from a list of measured and predicted phases of these elements, in the same method. Most of those were relaxed by a learned potential and then loosely by DFT, which in a few left the potential's cell as it was.", "The formation energy is relative to bcc Ba, grey As and solid I₂.", "Our list of phases has no other structure of this formula, so none was compared.", "The gap in r²SCAN+rVV10 is typically 20 to 30% too narrow, by our tests."], "structure": {"cell": {"a": 4.811, "c": 24.691}, "sites": [["Ba", "6c", 0, 0, 0.2648], ["As", "3a", 0, 0, 0], ["I", "3b", 0, 0, 0.5]], "relaxed_in": "r²SCAN+rVV10", "before_relaxation": {"source": "a calculated one, made by putting other elements into a structure from the Materials Project or the Crystallography Open Database and relaxing it with the learned potential PET-OMat", "space_group": "R-3m", "cell": {"a": 4.875, "c": 25.124}, "sites": [["Ba", "6c", 0, 0, 0.2656], ["As", "3a", 0, 0, 0], ["I", "3b", 0, 0, 0.5]]}}, "values": {"formation_energy_eV_per_atom": -1.756, "energy_above_hull_meV_per_atom": 0, "cohesive_energy_eV_per_atom": 4.0, "band_gap_eV": 1.39, "gap_is_direct": true, "least_direct_gap_eV": 1.39, "density_g_per_cm3": 4.8, "volume_Å3_per_atom": 41.25, "magnetic_order": "none", "formation_energy_with_spin_orbit_eV_per_atom": -1.75, "band_gap_with_spin_orbit_eV": 1.35, "least_direct_gap_with_spin_orbit_eV": 1.35, "dimensions_of_bonding": 3, "is_polar": false, "nearest_neighbours_Å": {"Ba–As": 3.25, "Ba–I": 3.69}, "neighbours": {"Ba": "3 As at 3.25 Å and 3 I at 3.69 Å [BaAs₃I₃ octahedron, angles 81 to 95°]", "As": "6 Ba at 3.25 Å", "I": "6 Ba at 3.69 Å"}, "lowest_mixture_of_other_formulas": [{"formula": "Ba8As5I", "space_group": "I-4", "share_of_atoms": 0.5, "formation_energy_eV_per_atom": -1.496, "structure_is_from": "Alexandria"}, {"formula": "Ba3AsI3", "space_group": "I4_132", "share_of_atoms": 0.5, "formation_energy_eV_per_atom": -1.877, "structure_is_by_analogy": true}], "energy_above_that_mixture_meV_per_atom": -69}, "notes_on_the_results": {"notes": ["Through its 3 As and 3 I, Ba shares edges with 12 Ba, and corners with 6 Ba (Ba–As/I–Ba 180°).", "The relaxed crystal is itself among the listed phases, one built by analogy with a form of Ca₂AsI.", "No moments survive from a start with parallel spins.", "The band gap is direct, at the zone-boundary point k = (0, 0.5, 1). Here k is in the reciprocal axes of the conventional cell."]}, "run_times": {"relaxation_and_ground_state": ["r²SCAN+rVV10 single point, 2 runs (4 atoms): 3 s (32 k-points) and 6 s (64 k-points, spin-polarised) on 4 vCPUs.", "r²SCAN+rVV10 relaxation, 2 runs (4 atoms): 6 s (64 k-points, 5 steps) and 9 s (256 k-points, 3 steps) on 4 vCPUs.", "r²SCAN+rVV10 single point with band energies, 2 runs (4 atoms, 64 k-points): 7 s (bands at 6 k-points) and 9 s (bands at 48 k-points) on 4 vCPUs.", "r²SCAN+rVV10+SOC single point with band energies (4 atoms, 32 k-points, bands at 7 k-points): 6 s on 4 vCPUs (AMD EPYC 9R45).", "Together these used 3.1 vCPU-minutes."]}}